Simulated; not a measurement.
{"material": "amorphous SiO₂/largely crystalline HfO₂ with an oxide layer of 50% Ta and 50% V", "family": "dipole layers between amorphous silica and largely crystalline hafnia", "design": {"dopant": "Ta", "codopant": "V", "share": 50}, "added_cations_1e14_per_cm2": {"Ta": 3.63, "V": 3.63}, "method": "Learned potentials made this structure. NEP89 quenched the two films, and PET-MAD relaxed them, and then, with every mass set to 25 u, melted the middle of the stack at 5000 K, held it at 3200 K for 4.5 ps, cooled it to 1400 K in 9 ps and then to 100 K, and relaxed it. r²SCAN at 500 eV (PAW, Γ point, dipole correction) then relaxed it for up to 12 steps, towards 0.12 eV/Å. Atoms tagged 0 stayed where the potentials put them, and those tagged 2 moved as one body. The undoped stacks' and crystalline oxides' values were calculated beforehand in the DFT code, with the same PAW files. A threshold shift is the vacuum step of a blank, which is the same stack with a layer of HfO₂, less this stack's.", "check_against_measurements": "This method missed its check: for six elements, differences between mean shifts were 0.32 V off, where 0.25 was allowed and predicting no change gives 0.44. That supports a large change's direction, and not its size. The other quantities are unchecked. No measured shift was compared for V.", "limits": "There is no silicon channel, gate metal or fixed charge, and the layer was put at the interface by hand. The potentials have no explicit long-range electrostatics. PET-MAD's energies favour large dipoles more than r²SCAN's do, so it probably exaggerates differences between layers. The slab's free faces can set its gap. The melt's height is fixed by an assumed volume for each oxide, which the added thickness mostly repeats.", "note": "This is one small glass. Its step scatters from glass to glass by 0.6 to 1.2 V, depending on the layer, so only the mean of many is a prediction. A state's shares are as the DFT code divides it among the atoms, and another division would give other shares.", "zero_of_the_shifts": "The blank only adds HfO₂ to HfO₂, which should shift nothing, yet its vacuum step lies 0.26 ± 0.05 V from that of the stack with no layer, for an unknown cause. So the zero of these shifts is unsure by about that much, and those from the blank were mostly more negative than the measured ones.", "threshold_shift_of_all_cells_V": {"mean": -0.324, "standard_error": 0.056, "cells": 124, "mean_from_the_stack_with_no_layer": -0.07}, "r2SCAN": {"vacuum_step_hafnia_less_silica_eV": -0.932, "slab_gap_eV": 2.094, "highest_filled_state_shares": {"O": 0.96, "Si": 0.0, "Hf": 0.04, "Ta": 0.0, "V": 0.0}, "lowest_empty_state_shares": {"O": 0.28, "Si": 0.01, "Hf": 0.0, "Ta": 0.03, "V": 0.68}, "threshold_shift_V": -0.358, "largest_force_left_eV_per_angstrom": 0.189, "dopants": {"Ta": {"effective_coordination_number": 4.81, "oxygen_bond_angstrom": 1.93, "share_of_its_oxygens_on_Si": 0.33, "share_of_its_oxygens_on_Hf": 0.28}, "V": {"effective_coordination_number": 3.79, "oxygen_bond_angstrom": 1.703, "share_of_its_oxygens_on_Si": 0.13, "share_of_its_oxygens_on_Hf": 0.47}}, "Si_O_Si_bridges": 41, "oxygens_on_one_Si": 14, "O_O_bonds": 0}, "structure_from_the_learned_potentials": {"cell_angstrom": [10.5, 10.5, 30.0], "elements": "O Si O Si O O O Si Si Si Si O O O O O O O Si O O O O O O O O Si Si O O O Si Si Si Si O O O O O Si O Si Si O O Si O O O Si Si Si O O Si O O O O O O O O O O Si Si O O Si O O O Hf Hf O O O O Hf Hf O O Hf O O O Hf Hf O Hf O O O O O O Hf Hf Hf O Hf Hf O O O O O O O O O Hf Hf Hf O O O O Hf Hf O O O Hf O O Hf O Hf Hf O Hf O O O O Hf O O O O O Ta O O Ta O V O Ta O O O V V O O O O Ta O O O O O V O O O", "tags": "0001110010001000011100110010001011000011000011100001111111001111101111101221112211222212211111211122221112111111111222212222221111212121221222221111111111111111111111111111", "positions_angstrom": [[5.39, 8.342, 5.851], [2.246, 3.444, 5.934], [2.34, 6.485, 7.918], [2.019, 8.678, 11.73], [9.137, 5.217, 10.726], [6.57, 9.721, 15.188], [1.194, 2.421, 5.217], [0.856, 8.887, 6.433], [7.824, 4.5, 10.093], [4.861, 2.137, 6.549], [2.404, 6.354, 6.289], [0.125, 1.775, 7.542], [9.777, 10.079, 10.322], [1.341, 10.381, 5.995], [5.27, 7.155, 8.166], [6.27, 3.005, 6.561], [5.158, 4.375, 8.409], [3.167, 3.514, 10.042], [0.47, 0.616, 10.773], [5.727, 6.95, 12.564], [3.773, 2.955, 5.642], [7.704, 4.504, 8.445], [3.869, 0.301, 16.323], [4.1, 5.19, 11.76], [3.962, 6.274, 5.921], [1.108, 8.76, 8.03], [2.232, 7.971, 10.289], [6.443, 4.4, 7.414], [5.823, 9.786, 6.464], [7.312, 9.922, 5.875], [6.711, 1.44, 12.536], [1.628, 7.661, 5.694], [5.696, 5.419, 12.033], [6.839, 1.804, 10.959], [0.986, 2.712, 8.522], [5.941, 8.342, 9.022], [6.418, 5.698, 6.422], [5.719, 9.681, 8.093], [1.646, 10.239, 11.472], [3.431, 8.426, 12.437], [4.353, 1.982, 8.1], [0.433, 1.247, 6.038], [5.031, 0.62, 5.991], [8.786, 10.09, 6.428], [7.38, 8.508, 15.933], [5.111, 8.378, 10.402], [5.711, 9.569, 12.69], [1.553, 7.498, 8.932], [9.752, 8.802, 6.165], [9.444, 0.815, 5.576], [1.853, 4.984, 5.599], [2.821, 4.265, 11.452], [0.146, 5.188, 10.153], [5.002, 8.303, 12.02], [10.299, 1.599, 11.921], [2.672, 3.327, 12.795], [0.209, 0.796, 18.196], [5.438, 2.415, 10.406], [0.121, 3.906, 9.169], [8.699, 10.322, 8.043], [7.548, 8.466, 9.451], [6.527, 5.309, 10.642], [6.387, 4.298, 12.985], [0.282, 6.605, 9.399], [1.216, 1.609, 9.732], [2.088, 3.343, 7.533], [1.388, 5.009, 11.218], [8.335, 9.921, 9.538], [4.533, 3.104, 9.249], [7.909, 2.972, 10.642], [7.293, 0.457, 10.206], [5.295, 6.881, 6.564], [0.036, 2.124, 19.228], [7.764, 0.648, 24.779], [7.436, 9.398, 22.966], [5.168, 5.954, 20.692], [5.025, 9.336, 20.609], [9.033, 7.591, 20.144], [10.205, 0.653, 24.728], [4.907, 9.405, 22.77], [8.381, 10.378, 20.036], [3.59, 1.848, 17.693], [1.074, 4.148, 23.254], [2.513, 4.147, 24.781], [4.954, 7.653, 24.728], [8.91, 5.898, 24.354], [0.98, 4.21, 21.13], [7.764, 4.148, 24.783], [2.187, 2.398, 22.967], [8.918, 3.271, 18.253], [7.594, 7.564, 18.666], [3.804, 8.432, 15.156], [7.303, 0.328, 18.46], [5.922, 0.654, 21.082], [2.514, 0.647, 24.781], [2.145, 3.542, 18.332], [10.204, 4.13, 16.801], [0.883, 0.601, 21.188], [7.436, 2.4, 22.967], [3.658, 5.898, 24.356], [3.659, 9.397, 24.354], [6.324, 4.15, 23.256], [0.904, 7.844, 21.059], [10.354, 5.916, 20.538], [9.92, 9.468, 20.712], [2.186, 9.398, 22.966], [3.438, 2.058, 19.896], [6.208, 7.644, 21.196], [6.378, 2.017, 15.038], [9.181, 4.702, 19.572], [0.363, 9.788, 18.917], [6.043, 4.129, 21.088], [9.228, 1.112, 17.512], [4.938, 3.473, 18.124], [5.483, 2.398, 20.13], [1.073, 0.648, 23.255], [8.91, 2.399, 24.356], [10.205, 4.154, 24.725], [10.159, 2.405, 22.77], [6.339, 6.014, 18.986], [7.765, 7.648, 24.78], [1.074, 7.648, 23.253], [8.909, 9.398, 24.355], [2.514, 7.647, 24.779], [10.158, 9.408, 22.769], [10.158, 5.907, 22.769], [5.633, 5.127, 17.256], [6.594, 7.241, 16.609], [7.372, 2.328, 19.147], [2.223, 8.379, 19.47], [2.186, 5.897, 22.966], [1.567, 2.384, 20.515], [6.324, 7.648, 23.255], [3.852, 7.478, 20.202], [6.323, 0.648, 23.254], [3.686, 5.78, 17.551], [7.437, 5.898, 22.968], [10.205, 7.653, 24.725], [5.508, 4.729, 15.319], [3.659, 2.397, 24.356], [4.909, 2.404, 22.772], [4.954, 4.152, 24.727], [4.955, 0.65, 24.727], [4.908, 5.907, 22.771], [9.018, 6.632, 17.503], [9.556, 5.661, 16.038], [6.258, 9.085, 19.031], [0.8, 8.136, 12.705], [10.492, 8.448, 14.403], [1.209, 9.391, 15.373], [10.048, 1.402, 13.645], [1.332, 6.219, 19.097], [7.006, 3.824, 14.755], [5.321, 0.981, 18.457], [3.24, 9.918, 20.031], [3.242, 2.842, 15.63], [2.789, 2.24, 14.179], [2.942, 9.342, 16.119], [0.39, 6.723, 15.171], [3.989, 1.044, 13.738], [1.664, 1.018, 17.555], [9.648, 10.263, 13.889], [5.83, 0.497, 13.959], [8.653, 8.055, 14.98], [1.157, 1.646, 14.382], [2.676, 8.444, 17.559], [8.02, 9.205, 17.288], [3.528, 4.848, 20.165], [2.667, 5.091, 18.716], [8.443, 5.137, 14.613], [8.914, 2.453, 14.194], [7.514, 4.091, 16.82]]}, "structure_after_r2SCAN": {"cell_angstrom": [10.5, 10.5, 30.0], "elements": "O Si O Si O O O Si Si Si Si O O O O O O O Si O O O O O O O O Si Si O O O Si Si Si Si O O O O O Si O Si Si O O Si O O O Si Si Si O O Si O O O O O O O O O O Si Si O O Si O O O Hf Hf O O O O Hf Hf O O Hf O O O Hf Hf O Hf O O O O O O Hf Hf Hf O Hf Hf O O O O O O O O O Hf Hf Hf O O O O Hf Hf O O O Hf O O Hf O Hf Hf O Hf O O O O Hf O O O O O Ta O O Ta O V O Ta O O O V V O O O O Ta O O O O O V O O O", "tags": "0001110010001000011100110010001011000011000011100001111111001111101111101221112211222212211111211122221112111111111222212222221111212121221222221111111111111111111111111111", "positions_angstrom": [[5.39, 8.342, 5.851], [2.246, 3.444, 5.934], [2.34, 6.485, 7.918], [2.089, 8.698, 11.641], [9.157, 5.246, 10.716], [6.948, 9.928, 15.079], [1.194, 2.421, 5.217], [0.856, 8.887, 6.433], [7.836, 4.548, 10.082], [4.861, 2.137, 6.549], [2.404, 6.354, 6.289], [0.125, 1.775, 7.542], [9.799, 10.088, 10.309], [1.341, 10.381, 5.995], [5.27, 7.155, 8.166], [6.27, 3.005, 6.561], [5.158, 4.375, 8.409], [3.183, 3.549, 10.031], [0.498, 0.617, 10.747], [5.803, 7.064, 12.539], [3.773, 2.955, 5.642], [7.704, 4.504, 8.445], [4.414, 0.431, 15.705], [4.156, 5.367, 11.602], [3.962, 6.274, 5.921], [1.108, 8.76, 8.03], [2.322, 7.952, 10.235], [6.443, 4.4, 7.414], [5.823, 9.786, 6.464], [7.312, 9.922, 5.875], [6.73, 1.522, 12.564], [1.628, 7.661, 5.694], [5.743, 5.564, 11.928], [6.848, 1.842, 10.988], [0.986, 2.712, 8.522], [5.941, 8.342, 9.022], [6.418, 5.698, 6.422], [5.719, 9.681, 8.093], [1.708, 10.247, 11.389], [3.455, 8.452, 12.422], [4.353, 1.982, 8.1], [0.433, 1.247, 6.038], [5.031, 0.62, 5.991], [8.786, 10.09, 6.428], [7.717, 8.665, 15.762], [5.148, 8.472, 10.422], [5.635, 9.707, 12.788], [1.553, 7.498, 8.932], [9.752, 8.802, 6.165], [9.444, 0.815, 5.576], [1.853, 4.984, 5.599], [2.871, 4.432, 11.364], [0.145, 5.224, 10.11], [5.044, 8.422, 12.048], [10.362, 1.591, 11.917], [2.689, 3.626, 12.765], [0.694, 1.036, 17.866], [5.448, 2.425, 10.399], [0.121, 3.906, 9.169], [8.699, 10.322, 8.043], [7.551, 8.483, 9.451], [6.579, 5.467, 10.545], [6.438, 4.381, 12.804], [0.249, 6.645, 9.356], [1.241, 1.615, 9.714], [2.088, 3.343, 7.533], [1.431, 5.139, 11.116], [8.339, 9.939, 9.546], [4.542, 3.102, 9.248], [7.897, 3.032, 10.654], [7.33, 0.5, 10.226], [5.295, 6.881, 6.564], [0.507, 2.361, 18.898], [8.203, 0.969, 24.476], [7.875, 9.719, 22.663], [5.569, 6.26, 20.419], [5.448, 9.658, 20.319], [9.5, 7.852, 19.932], [10.644, 0.974, 24.425], [5.346, 9.725, 22.467], [8.807, 10.576, 19.692], [4.063, 2.135, 17.379], [1.512, 4.469, 22.952], [2.952, 4.467, 24.478], [5.393, 7.973, 24.425], [9.348, 6.219, 24.052], [1.441, 4.505, 20.826], [8.203, 4.469, 24.48], [2.625, 2.719, 22.664], [9.38, 3.497, 18.014], [7.998, 7.847, 18.57], [4.268, 8.362, 14.974], [7.731, 0.56, 18.117], [6.359, 0.964, 20.74], [2.953, 0.968, 24.478], [2.544, 3.802, 18.092], [10.542, 4.353, 16.52], [1.32, 0.911, 20.877], [7.875, 2.72, 22.665], [4.097, 6.218, 24.053], [4.098, 9.717, 24.052], [6.762, 4.47, 22.953], [1.363, 8.157, 20.769], [10.799, 6.185, 20.252], [10.384, 9.773, 20.42], [2.625, 9.719, 22.663], [3.908, 2.34, 19.588], [6.685, 7.954, 20.859], [6.484, 2.223, 15.007], [9.639, 4.911, 19.342], [0.833, 10.045, 18.618], [6.454, 4.429, 20.791], [9.703, 1.318, 17.191], [5.363, 3.773, 17.887], [5.936, 2.727, 19.801], [1.511, 0.969, 22.952], [9.349, 2.719, 24.053], [10.644, 4.474, 24.422], [10.598, 2.726, 22.468], [6.764, 6.275, 18.771], [8.203, 7.969, 24.477], [1.512, 7.969, 22.95], [9.348, 9.719, 24.052], [2.952, 7.967, 24.476], [10.596, 9.728, 22.466], [10.596, 6.228, 22.466], [6.04, 5.482, 17.003], [6.855, 7.454, 16.413], [7.805, 2.55, 18.815], [2.666, 8.692, 19.206], [2.625, 6.217, 22.663], [2.037, 2.687, 20.196], [6.762, 7.969, 22.952], [4.283, 7.8, 19.947], [6.762, 0.968, 22.951], [4.065, 6.067, 17.258], [7.875, 6.218, 22.666], [10.644, 7.974, 24.423], [5.825, 4.968, 15.126], [4.098, 2.718, 24.054], [5.347, 2.724, 22.469], [5.393, 4.473, 24.425], [5.393, 0.97, 24.424], [5.346, 6.227, 22.468], [9.265, 6.798, 17.323], [9.668, 5.798, 15.816], [6.624, 9.386, 18.701], [0.83, 8.119, 12.529], [10.764, 8.512, 14.275], [1.703, 9.409, 15.019], [10.201, 1.494, 13.655], [1.74, 6.519, 18.788], [7.236, 3.964, 14.503], [5.738, 1.241, 18.037], [3.671, 10.238, 19.73], [3.55, 3.062, 15.461], [2.927, 2.471, 14.045], [3.406, 9.428, 15.754], [0.624, 6.823, 15.06], [4.034, 1.368, 13.422], [2.178, 1.228, 17.246], [9.902, 10.354, 14.0], [5.849, 0.637, 14.082], [8.896, 8.064, 14.787], [1.296, 1.839, 14.336], [3.176, 8.767, 17.295], [8.474, 9.351, 17.062], [3.922, 5.174, 19.878], [3.061, 5.373, 18.426], [8.692, 5.222, 14.264], [9.019, 2.527, 14.156], [7.926, 4.424, 16.572]]}, "run_times": ["melt and quench of 2 cells with the learned potential PET-MAD, 64 runs (172 atoms): 1,992 to 7,139 s each on 4 vCPUs (AMD EPYC, Intel Xeon).", "r²SCAN relaxation, 128 runs (172 atoms): 123 to 1,000 s each on 16 vCPUs (AMD EPYC, Intel Xeon).", "HSE06 single point, 4 runs (172 atoms): 624 to 1,039 s each on 16 vCPUs (AMD EPYC, Intel Xeon)."]}